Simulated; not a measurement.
{"formula": "CaAgBiS3", "space_group": "P2_1/m", "property": "dielectric response", "method": {"name": "r²SCAN perturbation theory, at 0 K", "program": "dft", "known_error": "In our tests of r²SCAN on salts of Pb or Bi, without spin–orbit coupling, the static permittivity was typically 17% from the measured one and up to 68% (12 crystals), and no electronic permittivity under 10 was compared with a measurement."}, "notes": ["The indices and the reflectance, at normal incidence, hold well below the gap and above the vibrations, and the polarisability is by Clausius and Mossotti's relation. A single permittivity is a mean over directions, and the single index and the reflectance follow from the mean electronic permittivity. The principal indices are listed lowest first, and the birefringence is their spread.", "Tensors have x along a and y in the plane of a and b, and a Born tensor is that of the atom at its site's listed position, with a row for each direction of the field. An element's sites are numbered in the structure's order.", "The listed frequencies are harmonic, at Γ and transverse, with each degenerate set given once. Stability away from Γ wasn't calculated.", "The remaining notes are on the crystal's structure and ground state.", "r²SCAN puts Cu's and Ag's filled d levels too high, so such a compound's gap is typically 0.6 to 1.1 eV too narrow, and can close.", "With spin–orbit coupling a gap in r²SCAN is usually too narrow, so it needn't be nearer the real one than the gap without."], "structure": {"cell": {"a": 8.244, "b": 3.981, "c": 8.778, "beta": 102.09}, "sites": [["Ag", "2e", 0.0972, 0.25, 0.0843], ["Ca", "2e", 0.186, 0.25, 0.7346], ["Bi", "2e", 0.6709, 0.25, 0.6654], ["S", "2e", 0.0979, 0.25, 0.3795], ["S", "2e", 0.5812, 0.25, 0.3478], ["S", "2e", 0.754, 0.25, 0.0151]], "relaxed_in": "r²SCAN", "starting_structure": "a calculated one from the Alexandria database"}, "values": {"static_permittivity": 52.2, "electronic_permittivity": 7.88, "ionic_permittivity": 44.3, "refractive_index": 2.81, "principal_refractive_indices": [2.636, 2.852, 2.923], "birefringence": 0.288, "reflectance_below_the_gap": 0.225, "electronic_polarisability_Å3_per_formula_unit": 23.4, "static_permittivity_tensor": [[31.0, 0, 14.2], [0, 84.7, 0], [14.2, 0, 40.8]], "electronic_permittivity_tensor": [[7.16, 0, 0.46], [0, 8.55, 0], [0.46, 0, 7.92]], "born_charges_e": [{"site": "Ag", "mean": 0.7, "tensor": [[0.74, 0, 0.02], [0, 0.89, 0], [0.16, 0, 0.47]]}, {"site": "Ca", "mean": 3.09, "tensor": [[3.13, 0, -0.64], [0, 2.87, 0], [-0.56, 0, 3.26]]}, {"site": "Bi", "mean": 4.76, "tensor": [[3.69, 0, 1.6], [0, 5.95, 0], [1.32, 0, 4.65]]}, {"site": "S1", "mean": -2.95, "tensor": [[-2.96, 0, -0.27], [0, -3.76, 0], [-0.37, 0, -2.14]]}, {"site": "S2", "mean": -3.05, "tensor": [[-2.96, 0, -0.51], [0, -3.6, 0], [-0.17, 0, -2.59]]}, {"site": "S3", "mean": -2.55, "tensor": [[-1.64, 0, -0.21], [0, -2.36, 0], [-0.39, 0, -3.65]]}], "infrared_active_frequencies_cm-1": [42, 42, 64, 77, 80, 117, 129, 155, 165, 181, 198, 201, 219, 250, 256], "permittivity_that_each_adds": [4.15, 2.36, 16.5, 0.65, 6.3, 3.21, 5.19, 3.87, 1.33, 0.05, 0.23, 0.37, 0.05, 0.04, 0.01], "other_optical_frequencies_cm-1": [39, 44, 65, 79, 90, 112, 115, 128, 143, 147, 166, 199, 202, 205, 205, 229, 244, 271], "highest_polar_longitudinal_frequency_cm-1": 276}, "ground_state": {"method": "r²SCAN", "program": "dft", "energy_above_hull_meV_per_atom": 97, "magnetic_order": "none"}, "notes_on_the_results": {"notes": ["Of the 44.3 that the ions add to the mean permittivity, 16.5 comes from the vibration at 64 cm⁻¹ (kinetic energy 45% S, 42% Bi and 13% Ca), 6.30 from that at 80 cm⁻¹ (44% S, 41% Bi and 11% Ca) and 5.19 from that at 129 cm⁻¹ (60% Ca and 39% S). The lowest vibration that adds 0.1 or more is at 42 cm⁻¹ (60% Ag, 27% S and 12% Bi), and adds 4.15. The polar vibrations' mean frequency, weighted by what each adds and taken over inverse squares, is 68 cm⁻¹.", "The lowest optical vibration's kinetic energy is 76% Bi and 13% Ca, and the highest one's 98% S.", "The structure's symmetry forbids piezoelectricity."]}, "run_times": {"this_property": ["r²SCAN DFPT Γ-point phonons, permittivity and Born charges with their ground state (12 atoms, 60 k-points, further k-points of its own for the field's response): 49 s on 16 vCPUs (Intel Xeon).", "r²SCAN DFPT Γ-point phonons with their ground state (12 atoms, 210 k-points): 1.8 min on 16 vCPUs (Intel Xeon).", "Together these used 42 vCPU-minutes."]}}